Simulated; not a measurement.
{"formula": "Sr5Al9", "space_group": "R-3m", "property": "surface energy and work function", "of": {"face": "(0 0 0 1)", "terminations": ["Sr, with Al at 1.53 Å beneath it as cut", "Al, with Sr at 0.26 Å beneath it as cut"]}, "method": {"name": "r²SCAN on a slab", "program": "dft", "known_error": "In our r²SCAN tests, work functions were 0.2 eV too low on average and up to 0.7 (37 faces of 16 crystals), and five elements' mean surface energies within 21% of measurement; compounds' are untested."}, "notes": ["The surface stress is rough: in our test on one face of a metal, it went from 0.8 to 1.9 N/m with the mesh and the thickness.", "The cut breaks 26.9 Sr–Al (3.32 to 3.96 Å) and 10.1 Sr–Sr (3.83 Å) bonds per nm², for the two new faces together.", "The slab's two sides differ, so its energy and stress are their means, and any pair of numbers is in the order of the terminations.", "The slab is bare and stoichiometric. A learned potential (PET-OMat) chose its cut and starting positions, from which r²SCAN relaxed it, with its middle held. A reconstruction may have been missed, and no other thickness was tried."], "structure": {"cell": {"a": 5.861, "c": 35.612}, "sites": [["Sr", "3a", 0, 0, 0], ["Sr", "6c", 0, 0, 0.1832], ["Sr", "6c", 0, 0, 0.283], ["Al", "3b", 0, 0, 0.5], ["Al", "6c", 0, 0, 0.3764], ["Al", "18h", 0.1632, 0.8368, 0.1011]], "relaxed_in": "r²SCAN", "starting_structure": "a measured one from the Crystallography Open Database", "slab": {"atoms": 14, "thickness_A": 11.9, "surface_cell": {"a": 5.86, "b": 5.86, "gamma": 120.0}}}, "values": {"mean_surface_energy_J_per_m2": 0.66, "work_function_eV": [2.26, 3.18], "mean_tensile_surface_stress_averaged_over_directions_N_per_m": 0.6, "outer_atoms_move_out_from_slab_middle_A": [{"Sr": -0.46}, {"Al": -0.04}]}, "ground_state": {"method": "r²SCAN", "program": "dft", "energy_above_hull_meV_per_atom": 0, "magnetic_order": "none"}, "notes_on_the_results": {"notes": ["Another cut of this face gives 0.62 J/m²."]}, "run_times": {"this_property": ["The learned potential PET-OMat, first guess at the structure, which DFT may not use (14 atoms): 13 s on 4 vCPUs (AMD EPYC).", "The learned potential PET-OMat, screening and relaxations of candidate slabs, 3 runs (at most 112 atoms): from 2.6 min (1 face) to 7.9 min (12 faces) on 16 vCPUs (AMD EPYC), summing to 13 min.", "r²SCAN relaxation in a fixed cell (14 atoms, 49 k-points, cell with vacuum, 4 steps): 38 s on 4 vCPUs (Intel Xeon 6975P-C).", "r²SCAN relaxation in a fixed cell (28 atoms, 28 k-points, cell with vacuum, 5 steps): 3 s on one H100 GPU.", "r²SCAN relaxation in a fixed cell, 4 runs (cell with vacuum): from 40 s (42 atoms, 21 k-points, 5 steps) to 91 s (42 atoms, 21 k-points, 6 steps) on 16 vCPUs, summing to 4.9 min.", "r²SCAN single point, 3 runs: from 16 s (14 atoms, 100 k-points, cell with vacuum) to 2.7 min (28 atoms, 60 k-points, cell with vacuum) on 4 vCPUs (Intel Xeon 6975P-C), summing to 3.9 min.", "r²SCAN single point, 8 runs: from 24 s (14 atoms, 650 k-points) to 3.3 min (84 atoms, 25 k-points, cell with vacuum) on 16 vCPUs, summing to 7.8 min.", "Together these used 7.2 vCPU-hours and 3 s of an H100.", "These runs were for 6 cuts of its faces together."]}}